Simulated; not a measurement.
{"formula": "Ti5InGa4", "space_group": "P4/mmm", "property": "Bader charges", "method": {"name": "r²SCAN, with Bader's analysis of the density", "program": "our DFT code", "known_error": "In our tests on over 100 crystals, our DFT code's and VASP's mean charges of an element differed by 0.01 e in the median, and by about 0.3 e at most, in perchlorates, where our DFT code's match a calculation with all the electrons."}, "notes": ["Sites are numbered by element in the order of the structure's list, and are given only where an element's atoms differ by 0.05 e or more.", "A Bader charge is not an oxidation state: in a salt it's usually smaller, and in an alloy it also counts how the atoms share the space.", "Our own script averages the atoms' charges, and gives any maximum of the density on a bond between two like atoms of a non-metal or metalloid to those atoms.", "Electrons between the atoms, as in an electride, count as an atom's unless the density has a maximum there."], "structure": {"cell": {"a": 2.843, "c": 19.969}, "sites": [["Ti", "1a", 0, 0, 0], ["Ti", "2g", 0, 0, 0.1955], ["Ti", "2g", 0, 0, 0.3867], ["In", "1d", 0.5, 0.5, 0.5], ["Ga", "2h", 0.5, 0.5, 0.0974], ["Ga", "2h", 0.5, 0.5, 0.2917]], "relaxed_in": "r²SCAN", "starting_structure": "a calculated one from the Alexandria database"}, "values": {"mean_charges_e": {"Ti": 0.93, "In": -0.77, "Ga": -0.97}, "charges_of_unlike_sites_e": {"Ti1": 0.97, "Ti2": 0.95, "Ti3": 0.89}, "mean_basin_volumes_Å3": {"Ti": 12.3, "In": 22.7, "Ga": 19.3}}, "ground_state": {"method": "r²SCAN", "program": "our DFT code", "energy_above_hull_meV_per_atom": 18, "magnetic_order": "none"}, "run_times": {"this_property": ["Our DFT code, r²SCAN single point with Bader charges (10 atoms, 576 k-points): 33 s on 4 vCPUs (AMD EPYC)."]}}